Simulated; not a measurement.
{"formula": "LaInO3", "space_group": "R-3c", "property": "spin–orbit splittings at the band edges", "method": {"name": "r²SCAN with spin–orbit coupling", "program": "dft", "known_error": "In our tests on 11 semiconductors with no atom heavier than tellurium, r²SCAN's split-off energies were typically 5% under the measured ones (in Carrier and Wei, arXiv:cond-mat/0403409), while its gaps are usually too narrow, and its spin splittings have had only one test against measurement (Sakano et al., arXiv:1205.3005)."}, "notes": ["The bands, and so the gap, were made self-consistent with spin–orbit coupling, with no atom moved.", "The crystal has an inversion, which with time reversal keeps every level twofold, so no band's spins are split.", "The remaining notes are on the crystal's structure and ground state.", "The gap in r²SCAN is typically 20 to 30% too narrow, by our tests."], "structure": {"cell": {"a": 5.891, "c": 14.05}, "sites": [["La", "6a", 0, 0, 0.25], ["In", "6b", 0, 0, 0], ["O", "18e", 0.3977, 0, 0.25]], "relaxed_in": "r²SCAN", "starting_structure": "a guess, made by putting other elements into a known structure and scaling its cell"}, "values": {"r²SCAN_gap_without_the_coupling_eV": 3.62, "r²SCAN_gap_with_the_coupling_eV": 3.61, "valence_top_at": "Γ", "conduction_bottom_at": "Γ", "valence_spin_splitting_meV": 0, "valence_spin_splitting_coefficient_α_eV_Å": 0, "conduction_spin_splitting_meV": 0, "conduction_spin_splitting_coefficient_α_eV_Å": 0}, "ground_state": {"method": "r²SCAN", "program": "dft", "energy_above_hull_meV_per_atom": 40, "magnetic_order": "none"}, "notes_on_the_results": {"notes": ["Without the coupling, neither edge is a threefold level that lies clear of the other bands, so no split-off energy is given.", "The remaining notes are on the crystal's structure and ground state.", "The crystal lies 40 meV per atom above another structure of this formula, a measured one (COD 2013696) in space group Pnma."]}, "run_times": {"this_property": ["r²SCAN+SOC single point with band energies (10 atoms, 4×4×4 k-mesh, with a search for the band edges over many further k-points): 9 s on 16 vCPUs (AMD EPYC)."]}}